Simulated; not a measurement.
{"formula": "AgBr", "space_group": "Fm-3m", "property": "the electronic and static permittivities, Born charges and optical vibrations at Γ", "method": {"name": "the dielectric response, starting from the crystal as relaxed in HSE06+D3", "program": "our DFT code", "run_in": "HSE06+D3", "as_run": ["Our DFT code calculated the response to a field and the vibrations at Γ by perturbation theory in HSE06+D3, for the relaxed crystal."], "by_quantity": ["birefringence: HSE06+D3, of the electrons alone, at long wavelengths; in size", "refractive index: HSE06+D3, of the electrons alone, at long wavelengths"], "in_general": "Perturbation theory gives the electronic permittivity and, except in most magnets, the Born charges. Where it can't take the ground state's functional, another stands in. Harmonic vibrations give the ions' part. Against measurements, r²SCAN's electronic permittivity was typically 5% off (HSE06's 2%), at worst 31% high or 66% low, and the top frequency 3%. Across 120 crystals, r²SCAN's static permittivity was typically 4% off below 20, and 21% above. Our DFT code gives the electrons' response and force constants. A repeat uses VASP. Our own scripts take slopes where runs give only forces or Berry phases, impose symmetry and sum rules, find the modes, and apply Gonze and Lee's formulas."}, "notes": ["Our DFT code calculated the response to a field and the vibrations at Γ by perturbation theory in HSE06+D3, for the relaxed crystal."], "structure": {"cell": {"a": 5.705}, "sites": [["Ag", "4a", 0, 0, 0], ["Br", "4b", 0.5, 0.5, 0.5]], "relaxed_in": "HSE06+D3", "starting_structure": "a measured one from the Crystallography Open Database"}, "values": {"electronic_permittivity": 5.03, "static_permittivity": 11.4, "refractive_index": 2.242, "birefringence": 0, "lowest_optical_vibration_at_Γ_in_cm⁻¹": 90, "highest_vibration_at_Γ_without_the_longitudinal_shift_in_cm⁻¹": 90, "highest_vibration_at_Γ_with_the_longitudinal_shift_in_cm⁻¹": 136}, "notes_on_the_results": {"notes": ["Electronic permittivity ε∞, with the ions held: 5.03. Well below the gap and above the vibrations, the mean gives a refractive index of 2.242.", "Born charges in e, as means over directions: Ag +1.50, Br −1.50.", "Static permittivity, with the ions free and the cell held: 11.4. The ions' part comes from the vibration at 90 cm⁻¹, whose kinetic energy is 57% Br and 43% Ag.", "Optical vibrations at Γ, without the longitudinal shift, in cm⁻¹: 90* (×3). Those marked * are infrared-active. With the field that a long polar wave brings, the highest frequency in any direction is 136 cm⁻¹."]}, "run_times": {"this_calculation": ["Our DFT code, HSE06+D3 DFPT Γ-point phonons with their ground state (2 atoms, 6×6×6 k-mesh): 39 s on 16 vCPUs (Intel Xeon).", "Our DFT code, HSE06 single point (2 atoms, 4×4×4 k-mesh): 3 s on 16 vCPUs (Intel Xeon).", "Our DFT code, HSE06 DFPT permittivity and Born charges with their ground state (2 atoms, 4×4×4 k-mesh, 4×4×4 k-mesh for the field's response in a reduced basis, 3×3×3 k-mesh for the exact exchange in that response): 19 s on 16 vCPUs (Intel Xeon).", "Together these used 16 vCPU-minutes."]}}